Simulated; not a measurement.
{"material": "amorphous Ta₀.₈Ca₀.₂O₁.₆N₀.₄ on GaN", "family": "amorphous insulators on GaN and silicon carbide", "design": {"channel": "GaN", "host": "Ta", "guest": "Ca", "share": 0.2, "nitrogen": 0.2}, "what": "one periodic stack of amorphous Ta₀.₈Ca₀.₂O₁.₆N₀.₄ and GaN(0001), with two interfaces", "formula": "Ca7Ga120Ta28H18N136O62", "method": "Quenched from the melt with the learned potential PET-MAD, and partly relaxed in r²SCAN with the channel's inner planes held. The barriers use this stack's line-up, HSE06 edges for the channel, and dielectric-dependent PBE0 edges for the vibrating glass. The channel is two mirrored halves, whose backs are capped with hydrogen and face each other across a gap.", "check_against_measurements": {"summary": "Barriers for holes were compared with 18 photoemission values from three groups, mostly of simple oxides on GaN. A change of insulator within one group's values was 0.63 eV off, against 1.03 eV for predicting no change, but among the metal oxides alone it was hardly better than predicting no change. Barriers for electrons failed the same check (1.6 eV off, no better than no change), and oxynitrides, the interface's own dipole and the other properties are unchecked.", "properties": {"barrier for holes": {"bar": "missed, with an error in a change of 0.63 eV, where 0.5 was allowed and predicting no change gives 1.03", "least_change_taken_as_resolved": "0.65 eV"}}, "failed": {"barrier for electrons": "an error in a change of 1.63 eV, against a bar of 0.50 and 1.60 for predicting no change"}}, "known_limit": "Against 12 measured cases on GaN and SiC, ten of this method's conduction edges were within about 0.8 eV, as often high as low. MgO's was about 3 eV too low, and that of an oxide of Al and Ti 1.5 eV too high. So a change in the barrier for electrons between insulators was no better than predicting none.", "caveats": ["By our own rule, a cell is partly crystallised if its cations' strongest Bragg peak is over half a perfect crystal's. Glassy ones have 0.15 to 0.4 of it, and some lie between.", "The hybrid's gaps of these glasses can miss those of real films by about 2 eV either way. Silica's is 9.9 eV against a measured 8.9 (Afanas'ev and Stesmans, 2000), and MgO's barriers on GaN are 2.3 eV for holes and 0.1 for electrons, against a measured 1.2 and 2.8 (Supardan and colleagues, 2019)."], "against_photoemission": "This very pair wasn't compared. In the check's Ta₂O₅ on GaN, the insulator's conduction edge over the channel's valence edge is 0.78 eV above one group's measured value, and the barrier for holes is 0.44 eV above one group's measured value. Nitrogen moves the valence edge, and this design may miss by another amount.", "quench_ps": 13.8, "partly_crystallised": false, "strongest_bragg_peak_of_the_cations": 0.217, "barriers_ev": {"electrons": 0.801, "holes": 0.462}, "r2scan_gap_at_one_k_point_ev": 1.881, "largest_force_left_ev_angstrom": 0.601, "structure_from_learned_potential": {"lattice_angstrom": [[9.567, 5.524, 0.0], [-9.567, 5.524, 0.0], [0.0, 0.0, 46.911]], "sites_fractional": [["Ga", 0.0021, 0.5025, 0.5971], ["Ga", 0.1695, 0.831, 0.5956], ["Ga", 0.0081, 0.0041, 0.5987], ["Ga", 0.163, 0.3363, 0.5953], ["Ga", 0.3391, 0.6664, 0.598], ["Ga", 0.3388, 0.1581, 0.5958], ["Ga", 0.4868, 0.4838, 0.5992], ["Ga", 0.6711, 0.8355, 0.5988], ["Ga", 0.5009, 0.9989, 0.5991], ["Ga", 0.6698, 0.3343, 0.5992], ["Ga", 0.8341, 0.6706, 0.5987], ["Ga", 0.8363, 0.1664, 0.5986], ["N", 0.1716, 0.6638, 0.5835], ["N", 0.3366, 0.9943, 0.5824], ["N", 0.1745, 0.1706, 0.584], ["N", 0.3331, 0.4997, 0.5834], ["N", 0.5044, 0.835, 0.585], ["N", 0.5038, 0.3286, 0.584], ["N", 0.6597, 0.659, 0.5871], ["N", 0.8388, 0.0015, 0.584], ["N", 0.669, 0.1664, 0.5851], ["N", 0.8338, 0.5031, 0.5851], ["N", 0.0012, 0.8345, 0.5842], ["N", 0.9954, 0.3335, 0.5831], ["Ga", 0.1677, 0.6658, 0.5423], ["Ga", 0.3343, 0.9994, 0.5417], ["Ga", 0.1674, 0.1668, 0.5426], ["Ga", 0.3338, 0.5004, 0.5423], ["Ga", 0.5008, 0.834, 0.5432], ["Ga", 0.501, 0.3331, 0.5427], ["Ga", 0.6654, 0.6654, 0.5439], ["Ga", 0.8343, 0.0007, 0.5429], ["Ga", 0.667, 0.1666, 0.5434], ["Ga", 0.8329, 0.5002, 0.5431], ["Ga", 0.9998, 0.8338, 0.5427], ["Ga", 0.9986, 0.3329, 0.5421], ["N", 0.0, 0.5, 0.5291], ["N", 0.1667, 0.8333, 0.5291], ["N", 0.0, 0.0, 0.5291], ["N", 0.1667, 0.3333, 0.5291], ["N", 0.3333, 0.6667, 0.5291], ["N", 0.3333, 0.1667, 0.5291], ["N", 0.5, 0.5, 0.5291], ["N", 0.6667, 0.8333, 0.5291], ["N", 0.5, 0.0, 0.5291], ["N", 0.6667, 0.3333, 0.5291], ["N", 0.8333, 0.6667, 0.5291], ["N", 0.8333, 0.1667, 0.5291], ["Ga", 0.0, 0.5, 0.4874], ["Ga", 0.1667, 0.8333, 0.4874], ["Ga", 0.0, 0.0, 0.4874], ["Ga", 0.1667, 0.3333, 0.4874], ["Ga", 0.3333, 0.6667, 0.4874], ["Ga", 0.3333, 0.1667, 0.4874], ["Ga", 0.5, 0.5, 0.4874], ["Ga", 0.6667, 0.8333, 0.4874], ["Ga", 0.5, 0.0, 0.4874], ["Ga", 0.6667, 0.3333, 0.4874], ["Ga", 0.8333, 0.6667, 0.4874], ["Ga", 0.8333, 0.1667, 0.4874], ["N", 0.1667, 0.6667, 0.4737], ["N", 0.3333, 1.0, 0.4737], ["N", 0.1667, 0.1667, 0.4737], ["N", 0.3333, 0.5, 0.4737], ["N", 0.5, 0.8333, 0.4737], ["N", 0.5, 0.3333, 0.4737], ["N", 0.6667, 0.6667, 0.4737], ["N", 0.8333, 1.0, 0.4737], ["N", 0.6667, 0.1667, 0.4737], ["N", 0.8333, 0.5, 0.4737], ["N", 0.0, 0.8333, 0.4737], ["N", 1.0, 0.3333, 0.4737], ["Ga", 0.1667, 0.6667, 0.432], ["Ga", 0.3333, 1.0, 0.432], ["Ga", 0.1667, 0.1667, 0.432], ["Ga", 0.3333, 0.5, 0.432], ["Ga", 0.5, 0.8333, 0.432], ["Ga", 0.5, 0.3333, 0.432], ["Ga", 0.6667, 0.6667, 0.432], ["Ga", 0.8333, 1.0, 0.432], ["Ga", 0.6667, 0.1667, 0.432], ["Ga", 0.8333, 0.5, 0.432], ["Ga", 0.0, 0.8333, 0.432], ["Ga", 1.0, 0.3333, 0.432], ["N", 0.0, 0.5, 0.4184], ["N", 0.1667, 0.8333, 0.4184], ["N", 0.0, 0.0, 0.4184], ["N", 0.1667, 0.3333, 0.4184], ["N", 0.3333, 0.6667, 0.4184], ["N", 0.3333, 0.1667, 0.4184], ["N", 0.5, 0.5, 0.4184], ["N", 0.6667, 0.8333, 0.4184], ["N", 0.5, 0.0, 0.4184], ["N", 0.6667, 0.3333, 0.4184], ["N", 0.8333, 0.6667, 0.4184], ["N", 0.8333, 0.1667, 0.4184], ["Ga", 0.0, 0.5, 0.3767], ["Ga", 0.1667, 0.8333, 0.3767], ["Ga", 0.0, 0.0, 0.3767], ["Ga", 0.1667, 0.3333, 0.3767], ["Ga", 0.3333, 0.6667, 0.3767], ["Ga", 0.3333, 0.1667, 0.3767], ["Ga", 0.5, 0.5, 0.3767], ["Ga", 0.6667, 0.8333, 0.3767], ["Ga", 0.5, 0.0, 0.3767], ["Ga", 0.6667, 0.3333, 0.3767], ["Ga", 0.8333, 0.6667, 0.3767], ["Ga", 0.8333, 0.1667, 0.3767], ["N", 0.1667, 0.6667, 0.363], ["N", 0.3333, 1.0, 0.363], ["N", 0.1667, 0.1667, 0.363], ["N", 0.3333, 0.5, 0.363], ["N", 0.5, 0.8333, 0.363], ["N", 0.5, 0.3333, 0.363], ["N", 0.6667, 0.6667, 0.363], ["N", 0.8333, 1.0, 0.363], ["N", 0.6667, 0.1667, 0.363], ["N", 0.8333, 0.5, 0.363], ["N", 0.0, 0.8333, 0.363], ["N", 1.0, 0.3333, 0.363], ["H", 0.3333, 1.0, 0.3413], ["H", 0.1667, 0.1667, 0.3413], ["H", 0.3333, 0.5, 0.3413], ["H", 0.5, 0.8333, 0.3413], ["H", 0.6667, 0.6667, 0.3413], ["H", 0.6667, 0.1667, 0.3413], ["H", 0.8333, 0.5, 0.3413], ["H", 0.0, 0.8333, 0.3413], ["H", 1.0, 0.3333, 0.3413], ["Ga", 0.9893, 0.5156, 0.9986], ["Ga", 0.1666, 0.8363, 0.006], ["Ga", 0.9959, 0.0057, 0.9991], ["Ga", 0.1685, 0.3417, 0.0001], ["Ga", 0.3377, 0.6692, 0.0007], ["Ga", 0.3294, 0.1695, 0.0007], ["Ga", 0.5055, 0.5054, 0.0008], ["Ga", 0.6696, 0.8379, 0.9993], ["Ga", 0.5022, 0.0019, 0.9978], ["Ga", 0.6625, 0.3318, 0.0001], ["Ga", 0.8468, 0.6636, 0.0015], ["Ga", 0.8344, 0.1739, 0.9972], ["N", 0.1677, 0.669, 0.013], ["N", 0.3342, 0.0032, 0.0136], ["N", 0.1635, 0.1702, 0.0132], ["N", 0.3371, 0.5041, 0.0148], ["N", 0.5019, 0.837, 0.0134], ["N", 0.4971, 0.334, 0.0137], ["N", 0.6782, 0.6729, 0.0125], ["N", 0.8329, 0.006, 0.0139], ["N", 0.6659, 0.1674, 0.013], ["N", 0.8215, 0.4906, 0.0168], ["N", 0.0021, 0.8411, 0.0138], ["N", 0.0013, 0.3473, 0.0111], ["Ga", 0.1666, 0.665, 0.0557], ["Ga", 0.3356, 0.0018, 0.0558], ["Ga", 0.166, 0.167, 0.0551], ["Ga", 0.3338, 0.5, 0.0557], ["Ga", 0.501, 0.8345, 0.055], ["Ga", 0.5005, 0.3339, 0.0553], ["Ga", 0.6683, 0.668, 0.0548], ["Ga", 0.8331, 0.0012, 0.0549], ["Ga", 0.6674, 0.1669, 0.0546], ["Ga", 0.8316, 0.4979, 0.0568], ["Ga", 0.999, 0.8349, 0.0561], ["Ga", 0.9993, 0.3347, 0.054], ["N", 0.0, 0.5, 0.069], ["N", 0.1667, 0.8333, 0.069], ["N", 0.0, 0.0, 0.069], ["N", 0.1667, 0.3333, 0.069], ["N", 0.3333, 0.6667, 0.069], ["N", 0.3333, 0.1667, 0.069], ["N", 0.5, 0.5, 0.069], ["N", 0.6667, 0.8333, 0.069], ["N", 0.5, 0.0, 0.069], ["N", 0.6667, 0.3333, 0.069], ["N", 0.8333, 0.6667, 0.069], ["N", 0.8333, 0.1667, 0.069], ["Ga", 0.0, 0.5, 0.1107], ["Ga", 0.1667, 0.8333, 0.1107], ["Ga", 0.0, 0.0, 0.1107], ["Ga", 0.1667, 0.3333, 0.1107], ["Ga", 0.3333, 0.6667, 0.1107], ["Ga", 0.3333, 0.1667, 0.1107], ["Ga", 0.5, 0.5, 0.1107], ["Ga", 0.6667, 0.8333, 0.1107], ["Ga", 0.5, 0.0, 0.1107], ["Ga", 0.6667, 0.3333, 0.1107], ["Ga", 0.8333, 0.6667, 0.1107], ["Ga", 0.8333, 0.1667, 0.1107], ["N", 0.1667, 0.6667, 0.1244], ["N", 0.3333, 1.0, 0.1244], ["N", 0.1667, 0.1667, 0.1244], ["N", 0.3333, 0.5, 0.1244], ["N", 0.5, 0.8333, 0.1244], ["N", 0.5, 0.3333, 0.1244], ["N", 0.6667, 0.6667, 0.1244], ["N", 0.8333, 1.0, 0.1244], ["N", 0.6667, 0.1667, 0.1244], ["N", 0.8333, 0.5, 0.1244], ["N", 0.0, 0.8333, 0.1244], ["N", 1.0, 0.3333, 0.1244], ["Ga", 0.1667, 0.6667, 0.1661], ["Ga", 0.3333, 1.0, 0.1661], ["Ga", 0.1667, 0.1667, 0.1661], ["Ga", 0.3333, 0.5, 0.1661], ["Ga", 0.5, 0.8333, 0.1661], ["Ga", 0.5, 0.3333, 0.1661], ["Ga", 0.6667, 0.6667, 0.1661], ["Ga", 0.8333, 1.0, 0.1661], ["Ga", 0.6667, 0.1667, 0.1661], ["Ga", 0.8333, 0.5, 0.1661], ["Ga", 0.0, 0.8333, 0.1661], ["Ga", 1.0, 0.3333, 0.1661], ["N", 0.0, 0.5, 0.1797], ["N", 0.1667, 0.8333, 0.1797], ["N", 0.0, 0.0, 0.1797], ["N", 0.1667, 0.3333, 0.1797], ["N", 0.3333, 0.6667, 0.1797], ["N", 0.3333, 0.1667, 0.1797], ["N", 0.5, 0.5, 0.1797], ["N", 0.6667, 0.8333, 0.1797], ["N", 0.5, 0.0, 0.1797], ["N", 0.6667, 0.3333, 0.1797], ["N", 0.8333, 0.6667, 0.1797], ["N", 0.8333, 0.1667, 0.1797], ["Ga", 0.0, 0.5, 0.2215], ["Ga", 0.1667, 0.8333, 0.2215], ["Ga", 0.0, 0.0, 0.2215], ["Ga", 0.1667, 0.3333, 0.2215], ["Ga", 0.3333, 0.6667, 0.2215], ["Ga", 0.3333, 0.1667, 0.2215], ["Ga", 0.5, 0.5, 0.2215], ["Ga", 0.6667, 0.8333, 0.2215], ["Ga", 0.5, 0.0, 0.2215], ["Ga", 0.6667, 0.3333, 0.2215], ["Ga", 0.8333, 0.6667, 0.2215], ["Ga", 0.8333, 0.1667, 0.2215], ["N", 0.1667, 0.6667, 0.2351], ["N", 0.3333, 1.0, 0.2351], ["N", 0.1667, 0.1667, 0.2351], ["N", 0.3333, 0.5, 0.2351], ["N", 0.5, 0.8333, 0.2351], ["N", 0.5, 0.3333, 0.2351], ["N", 0.6667, 0.6667, 0.2351], ["N", 0.8333, 1.0, 0.2351], ["N", 0.6667, 0.1667, 0.2351], ["N", 0.8333, 0.5, 0.2351], ["N", 0.0, 0.8333, 0.2351], ["N", 1.0, 0.3333, 0.2351], ["H", 0.3333, 1.0, 0.2568], ["H", 0.1667, 0.1667, 0.2568], ["H", 0.3333, 0.5, 0.2568], ["H", 0.5, 0.8333, 0.2568], ["H", 0.6667, 0.6667, 0.2568], ["H", 0.6667, 0.1667, 0.2568], ["H", 0.8333, 0.5, 0.2568], ["H", 0.0, 0.8333, 0.2568], ["H", 1.0, 0.3333, 0.2568], ["O", 0.3575, 0.0848, 0.6914], ["Ta", 0.6166, 0.1122, 0.8146], ["N", 0.0352, 0.0463, 0.6384], ["Ta", 0.3153, 0.1842, 0.7211], ["O", 0.0497, 0.2565, 0.7687], ["Ta", 0.2425, 0.2378, 0.6482], ["O", 0.9827, 0.4313, 0.8694], ["O", 0.6375, 0.0552, 0.7756], ["N", 0.842, 0.166, 0.9576], ["O", 0.1615, 0.3935, 0.8261], ["O", 0.8839, 0.3345, 0.688], ["O", 0.8246, 0.0171, 0.7477], ["Ta", 0.3643, 0.6595, 0.6754], ["O", 0.871, 0.0626, 0.8076], ["O", 0.1828, 0.5118, 0.6827], ["O", 0.2879, 0.7827, 0.7984], ["Ta", 0.6114, 0.9565, 0.8691], ["Ta", 0.0067, 0.6812, 0.6571], ["O", 0.283, 0.632, 0.8546], ["O", 0.755, 0.4895, 0.7387], ["O", 0.2109, 0.3579, 0.9616], ["O", 0.8711, 0.5622, 0.6874], ["N", 0.343, 0.3715, 0.796], ["O", 0.7169, 0.8714, 0.6366], ["O", 0.6782, 0.5218, 0.8934], ["O", 0.4104, 0.3925, 0.6339], ["O", 0.5201, 0.9191, 0.828], ["O", 0.2619, 0.258, 0.6862], ["Ca", 0.7769, 0.5699, 0.9357], ["O", 0.9692, 0.9065, 0.8484], ["O", 0.308, 0.1093, 0.6355], ["N", 0.1247, 0.0332, 0.7302], ["O", 0.9699, 0.128, 0.6918], ["O", 0.5173, 0.1966, 0.8095], ["O", 0.695, 0.8532, 0.8518], ["Ta", 0.1598, 0.4724, 0.8761], ["N", 0.3056, 0.585, 0.7593], ["O", 0.4302, 0.8621, 0.8815], ["O", 0.6686, 0.3258, 0.6391], ["Ta", 0.8457, 0.1751, 0.7726], ["N", 0.8899, 0.7882, 0.7293], ["Ca", 0.5333, 0.3525, 0.7766], ["Ta", 0.6628, 0.1696, 0.657], ["O", 0.4609, 0.5277, 0.8499], ["N", 0.4963, 0.0166, 0.6398], ["O", 0.6254, 0.1288, 0.6944], ["O", 0.9415, 0.6219, 0.9712], ["Ta", 0.3588, 0.5119, 0.9408], ["O", 0.9811, 0.0056, 0.9599], ["Ta", 0.1885, 0.6726, 0.767], ["Ta", 0.881, 0.4475, 0.7191], ["Ta", 0.0909, 0.8402, 0.7276], ["O", 0.1039, 0.7219, 0.8413], ["O", 0.6872, 0.9753, 0.9064], ["Ta", 0.2897, 0.7946, 0.8395], ["O", 0.4922, 0.635, 0.91], ["O", 0.3864, 0.6617, 0.6365], ["O", 0.2115, 0.5144, 0.9143], ["Ca", 0.9282, 0.493, 0.8271], ["O", 0.8973, 0.7755, 0.9113], ["N", 0.1155, 0.8185, 0.6878], ["N", 0.1771, 0.8142, 0.635], ["O", 0.5166, 0.5286, 0.962], ["Ta", 0.3325, 0.1127, 0.8719], ["N", 0.0074, 0.5147, 0.6381], ["O", 0.4378, 0.1658, 0.7453], ["N", 0.1392, 0.3312, 0.6356], ["O", 0.8009, 0.8781, 0.6882], ["O", 0.3512, 0.6604, 0.9617], ["Ta", 0.4923, 0.1712, 0.9426], ["O", 0.6802, 0.1387, 0.8553], ["Ta", 0.9217, 0.981, 0.7203], ["O", 0.862, 0.6945, 0.639], ["O", 0.2288, 0.1454, 0.8412], ["Ta", 0.0251, 0.3785, 0.6589], ["Ca", 0.1701, 0.1785, 0.9322], ["O", 0.6191, 0.6121, 0.7575], ["Ta", 0.5061, 0.4931, 0.8874], ["N", 0.4882, 0.0159, 0.9582], ["Ca", 0.4769, 0.8353, 0.93], ["Ta", 0.3134, 0.9477, 0.6618], ["Ta", 0.8242, 0.0128, 0.9401], ["Ta", 0.3083, 0.3418, 0.8373], ["O", 0.0207, 0.7213, 0.7668], ["O", 0.0577, 0.573, 0.7303], ["O", 0.4445, 0.3125, 0.8649], ["Ta", 0.4495, 0.5609, 0.7385], ["O", 0.8135, 0.7885, 0.7936], ["O", 0.3421, 0.9856, 0.8485], ["N", 0.1848, 0.0177, 0.8987], ["O", 0.3736, 0.8295, 0.6841], ["O", 0.674, 0.8576, 0.9599], ["O", 0.4766, 0.1504, 0.9027], ["Ca", 0.7205, 0.6518, 0.6885], ["Ta", 0.9939, 0.9274, 0.8897], ["O", 0.0742, 0.5127, 0.7892], ["O", 0.9561, 0.0609, 0.9056], ["Ta", 0.8158, 0.6504, 0.767], ["O", 0.8103, 0.262, 0.8049], ["N", 0.377, 0.3711, 0.7352], ["Ta", 0.8715, 0.0177, 0.6566], ["N", 0.8374, 0.1736, 0.6414], ["O", 0.1994, 0.326, 0.8738], ["O", 0.2628, 0.8419, 0.7416], ["O", 0.6477, 0.3343, 0.9593], ["O", 0.7712, 0.5211, 0.7953], ["Ca", 0.499, 0.0105, 0.7325], ["O", 0.3791, 0.369, 0.9167], ["Ta", 0.8335, 0.9002, 0.8241], ["O", 0.3339, 0.1631, 0.9608], ["O", 0.8355, 0.2886, 0.7444], ["N", 0.4898, 0.6353, 0.6996], ["Ta", 0.1986, 0.4111, 0.7862]]}, "structure_after_r2scan": {"lattice_angstrom": [[9.567, 5.524, 0.0], [-9.567, 5.524, 0.0], [0.0, 0.0, 46.911]], "sites_fractional": [["Ga", 0.0004, 0.5007, 0.5978], ["Ga", 0.1683, 0.8285, 0.5991], ["Ga", 0.0072, 0.0029, 0.5989], ["Ga", 0.1628, 0.3374, 0.5962], ["Ga", 0.3392, 0.6654, 0.5996], ["Ga", 0.3391, 0.1583, 0.5961], ["Ga", 0.4862, 0.4824, 0.599], ["Ga", 0.6702, 0.8336, 0.5985], ["Ga", 0.5025, 0.9989, 0.5992], ["Ga", 0.6698, 0.3332, 0.598], ["Ga", 0.8332, 0.6687, 0.5984], ["Ga", 0.8348, 0.1638, 0.5992], ["N", 0.1713, 0.6638, 0.585], ["N", 0.3344, 0.9916, 0.5836], ["N", 0.1744, 0.1708, 0.5846], ["N", 0.3328, 0.5002, 0.5838], ["N", 0.503, 0.8331, 0.5854], ["N", 0.5032, 0.3276, 0.5838], ["N", 0.6592, 0.6577, 0.5868], ["N", 0.8386, 0.0004, 0.5841], ["N", 0.6692, 0.1653, 0.5848], ["N", 0.8338, 0.5024, 0.5848], ["N", 0.0027, 0.8337, 0.585], ["N", 0.9947, 0.3322, 0.5836], ["Ga", 0.1679, 0.6665, 0.5432], ["Ga", 0.3335, 0.9983, 0.5425], ["Ga", 0.1674, 0.1671, 0.5429], ["Ga", 0.3335, 0.5007, 0.5426], ["Ga", 0.5002, 0.8335, 0.5434], ["Ga", 0.5007, 0.3329, 0.5425], ["Ga", 0.6653, 0.6652, 0.5438], ["Ga", 0.8344, 0.0008, 0.543], ["Ga", 0.6671, 0.1663, 0.5432], ["Ga", 0.8333, 0.5003, 0.543], ["Ga", 0.0008, 0.8339, 0.5432], ["Ga", 0.9984, 0.3328, 0.5424], ["N", 0.0, 0.5, 0.5291], ["N", 0.1667, 0.8333, 0.5291], ["N", 0.0, 0.0, 0.5291], ["N", 0.1667, 0.3333, 0.5291], ["N", 0.3333, 0.6667, 0.5291], ["N", 0.3333, 0.1667, 0.5291], ["N", 0.5, 0.5, 0.5291], ["N", 0.6667, 0.8333, 0.5291], ["N", 0.5, 0.0, 0.5291], ["N", 0.6667, 0.3333, 0.5291], ["N", 0.8333, 0.6667, 0.5291], ["N", 0.8333, 0.1667, 0.5291], ["Ga", 0.0, 0.5, 0.4874], ["Ga", 0.1667, 0.8333, 0.4874], ["Ga", 0.0, 0.0, 0.4874], ["Ga", 0.1667, 0.3333, 0.4874], ["Ga", 0.3333, 0.6667, 0.4874], ["Ga", 0.3333, 0.1667, 0.4874], ["Ga", 0.5, 0.5, 0.4874], ["Ga", 0.6667, 0.8333, 0.4874], ["Ga", 0.5, 0.0, 0.4874], ["Ga", 0.6667, 0.3333, 0.4874], ["Ga", 0.8333, 0.6667, 0.4874], ["Ga", 0.8333, 0.1667, 0.4874], ["N", 0.1667, 0.6667, 0.4737], ["N", 0.3333, 1.0, 0.4737], ["N", 0.1667, 0.1667, 0.4737], ["N", 0.3333, 0.5, 0.4737], ["N", 0.5, 0.8333, 0.4737], ["N", 0.5, 0.3333, 0.4737], ["N", 0.6667, 0.6667, 0.4737], ["N", 0.8333, 1.0, 0.4737], ["N", 0.6667, 0.1667, 0.4737], ["N", 0.8333, 0.5, 0.4737], ["N", 0.0, 0.8333, 0.4737], ["N", 1.0, 0.3333, 0.4737], ["Ga", 0.1667, 0.6667, 0.432], ["Ga", 0.3333, 1.0, 0.432], ["Ga", 0.1667, 0.1667, 0.432], ["Ga", 0.3333, 0.5, 0.432], ["Ga", 0.5, 0.8333, 0.432], ["Ga", 0.5, 0.3333, 0.432], ["Ga", 0.6667, 0.6667, 0.432], ["Ga", 0.8333, 1.0, 0.432], ["Ga", 0.6667, 0.1667, 0.432], ["Ga", 0.8333, 0.5, 0.432], ["Ga", 0.0, 0.8333, 0.432], ["Ga", 1.0, 0.3333, 0.432], ["N", 0.0, 0.5, 0.4184], ["N", 0.1667, 0.8333, 0.4184], ["N", 0.0, 0.0, 0.4184], ["N", 0.1667, 0.3333, 0.4184], ["N", 0.3333, 0.6667, 0.4184], ["N", 0.3333, 0.1667, 0.4184], ["N", 0.5, 0.5, 0.4184], ["N", 0.6667, 0.8333, 0.4184], ["N", 0.5, 0.0, 0.4184], ["N", 0.6667, 0.3333, 0.4184], ["N", 0.8333, 0.6667, 0.4184], ["N", 0.8333, 0.1667, 0.4184], ["Ga", 0.0, 0.5, 0.3767], ["Ga", 0.1667, 0.8333, 0.3767], ["Ga", 0.0, 0.0, 0.3767], ["Ga", 0.1667, 0.3333, 0.3767], ["Ga", 0.3333, 0.6667, 0.3767], ["Ga", 0.3333, 0.1667, 0.3767], ["Ga", 0.5, 0.5, 0.3767], ["Ga", 0.6667, 0.8333, 0.3767], ["Ga", 0.5, 0.0, 0.3767], ["Ga", 0.6667, 0.3333, 0.3767], ["Ga", 0.8333, 0.6667, 0.3767], ["Ga", 0.8333, 0.1667, 0.3767], ["N", 0.1667, 0.6667, 0.363], ["N", 0.3333, 1.0, 0.363], ["N", 0.1667, 0.1667, 0.363], ["N", 0.3333, 0.5, 0.363], ["N", 0.5, 0.8333, 0.363], ["N", 0.5, 0.3333, 0.363], ["N", 0.6667, 0.6667, 0.363], ["N", 0.8333, 1.0, 0.363], ["N", 0.6667, 0.1667, 0.363], ["N", 0.8333, 0.5, 0.363], ["N", 0.0, 0.8333, 0.363], ["N", 1.0, 0.3333, 0.363], ["H", 0.3333, 1.0, 0.3413], ["H", 0.1667, 0.1667, 0.3413], ["H", 0.3333, 0.5, 0.3413], ["H", 0.5, 0.8333, 0.3413], ["H", 0.6667, 0.6667, 0.3413], ["H", 0.6667, 0.1667, 0.3413], ["H", 0.8333, 0.5, 0.3413], ["H", 0.0, 0.8333, 0.3413], ["H", 1.0, 0.3333, 0.3413], ["Ga", 0.9873, 0.5102, 0.9984], ["Ga", 0.1649, 0.8333, 0.0054], ["Ga", 0.9924, 0.9979, 0.9989], ["Ga", 0.1634, 0.3352, 0.0001], ["Ga", 0.3322, 0.6648, 0.0011], ["Ga", 0.327, 0.167, 0.0004], ["Ga", 0.4997, 0.5009, 0.0014], ["Ga", 0.667, 0.8327, 0.9992], ["Ga", 0.4995, 0.0003, 0.9979], ["Ga", 0.6614, 0.329, 0.0], ["Ga", 0.8434, 0.6565, 0.9988], ["Ga", 0.8327, 0.1663, 0.9948], ["N", 0.1638, 0.6657, 0.0134], ["N", 0.3316, 0.0009, 0.0137], ["N", 0.16, 0.1651, 0.0132], ["N", 0.3309, 0.4992, 0.0151], ["N", 0.4992, 0.8333, 0.013], ["N", 0.4955, 0.3309, 0.0137], ["N", 0.6753, 0.6675, 0.0118], ["N", 0.8303, 0.0013, 0.0135], ["N", 0.6667, 0.1645, 0.0124], ["N", 0.8202, 0.4885, 0.0165], ["N", 0.9978, 0.8328, 0.0133], ["N", 0.9959, 0.3406, 0.0107], ["Ga", 0.1661, 0.6648, 0.0558], ["Ga", 0.3349, 0.0014, 0.0556], ["Ga", 0.1655, 0.1665, 0.055], ["Ga", 0.3327, 0.4994, 0.0558], ["Ga", 0.5007, 0.8342, 0.0548], ["Ga", 0.5003, 0.3334, 0.0553], ["Ga", 0.6688, 0.6674, 0.0544], ["Ga", 0.8327, 0.001, 0.0546], ["Ga", 0.668, 0.1667, 0.0541], ["Ga", 0.8314, 0.4982, 0.0565], ["Ga", 0.998, 0.8336, 0.0556], ["Ga", 0.998, 0.3338, 0.0536], ["N", 0.0, 0.5, 0.069], ["N", 0.1667, 0.8333, 0.069], ["N", 0.0, 0.0, 0.069], ["N", 0.1667, 0.3333, 0.069], ["N", 0.3333, 0.6667, 0.069], ["N", 0.3333, 0.1667, 0.069], ["N", 0.5, 0.5, 0.069], ["N", 0.6667, 0.8333, 0.069], ["N", 0.5, 0.0, 0.069], ["N", 0.6667, 0.3333, 0.069], ["N", 0.8333, 0.6667, 0.069], ["N", 0.8333, 0.1667, 0.069], ["Ga", 0.0, 0.5, 0.1107], ["Ga", 0.1667, 0.8333, 0.1107], ["Ga", 0.0, 0.0, 0.1107], ["Ga", 0.1667, 0.3333, 0.1107], ["Ga", 0.3333, 0.6667, 0.1107], ["Ga", 0.3333, 0.1667, 0.1107], ["Ga", 0.5, 0.5, 0.1107], ["Ga", 0.6667, 0.8333, 0.1107], ["Ga", 0.5, 0.0, 0.1107], ["Ga", 0.6667, 0.3333, 0.1107], ["Ga", 0.8333, 0.6667, 0.1107], ["Ga", 0.8333, 0.1667, 0.1107], ["N", 0.1667, 0.6667, 0.1244], ["N", 0.3333, 1.0, 0.1244], ["N", 0.1667, 0.1667, 0.1244], ["N", 0.3333, 0.5, 0.1244], ["N", 0.5, 0.8333, 0.1244], ["N", 0.5, 0.3333, 0.1244], ["N", 0.6667, 0.6667, 0.1244], ["N", 0.8333, 1.0, 0.1244], ["N", 0.6667, 0.1667, 0.1244], ["N", 0.8333, 0.5, 0.1244], ["N", 0.0, 0.8333, 0.1244], ["N", 1.0, 0.3333, 0.1244], ["Ga", 0.1667, 0.6667, 0.1661], ["Ga", 0.3333, 1.0, 0.1661], ["Ga", 0.1667, 0.1667, 0.1661], ["Ga", 0.3333, 0.5, 0.1661], ["Ga", 0.5, 0.8333, 0.1661], ["Ga", 0.5, 0.3333, 0.1661], ["Ga", 0.6667, 0.6667, 0.1661], ["Ga", 0.8333, 1.0, 0.1661], ["Ga", 0.6667, 0.1667, 0.1661], ["Ga", 0.8333, 0.5, 0.1661], ["Ga", 0.0, 0.8333, 0.1661], ["Ga", 1.0, 0.3333, 0.1661], ["N", 0.0, 0.5, 0.1797], ["N", 0.1667, 0.8333, 0.1797], ["N", 0.0, 0.0, 0.1797], ["N", 0.1667, 0.3333, 0.1797], ["N", 0.3333, 0.6667, 0.1797], ["N", 0.3333, 0.1667, 0.1797], ["N", 0.5, 0.5, 0.1797], ["N", 0.6667, 0.8333, 0.1797], ["N", 0.5, 0.0, 0.1797], ["N", 0.6667, 0.3333, 0.1797], ["N", 0.8333, 0.6667, 0.1797], ["N", 0.8333, 0.1667, 0.1797], ["Ga", 0.0, 0.5, 0.2215], ["Ga", 0.1667, 0.8333, 0.2215], ["Ga", 0.0, 0.0, 0.2215], ["Ga", 0.1667, 0.3333, 0.2215], ["Ga", 0.3333, 0.6667, 0.2215], ["Ga", 0.3333, 0.1667, 0.2215], ["Ga", 0.5, 0.5, 0.2215], ["Ga", 0.6667, 0.8333, 0.2215], ["Ga", 0.5, 0.0, 0.2215], ["Ga", 0.6667, 0.3333, 0.2215], ["Ga", 0.8333, 0.6667, 0.2215], ["Ga", 0.8333, 0.1667, 0.2215], ["N", 0.1667, 0.6667, 0.2351], ["N", 0.3333, 1.0, 0.2351], ["N", 0.1667, 0.1667, 0.2351], ["N", 0.3333, 0.5, 0.2351], ["N", 0.5, 0.8333, 0.2351], ["N", 0.5, 0.3333, 0.2351], ["N", 0.6667, 0.6667, 0.2351], ["N", 0.8333, 1.0, 0.2351], ["N", 0.6667, 0.1667, 0.2351], ["N", 0.8333, 0.5, 0.2351], ["N", 0.0, 0.8333, 0.2351], ["N", 1.0, 0.3333, 0.2351], ["H", 0.3333, 1.0, 0.2568], ["H", 0.1667, 0.1667, 0.2568], ["H", 0.3333, 0.5, 0.2568], ["H", 0.5, 0.8333, 0.2568], ["H", 0.6667, 0.6667, 0.2568], ["H", 0.6667, 0.1667, 0.2568], ["H", 0.8333, 0.5, 0.2568], ["H", 0.0, 0.8333, 0.2568], ["H", 1.0, 0.3333, 0.2568], ["O", 0.3063, 0.0506, 0.6931], ["Ta", 0.5602, 0.0739, 0.8166], ["N", 0.0326, 0.0449, 0.6389], ["Ta", 0.2704, 0.1658, 0.7218], ["O", 0.9962, 0.2361, 0.773], ["Ta", 0.2368, 0.2337, 0.6481], ["O", 0.9311, 0.4179, 0.8765], ["O", 0.579, 0.0209, 0.7776], ["N", 0.8449, 0.1451, 0.9552], ["O", 0.1079, 0.3663, 0.8323], ["O", 0.8601, 0.3092, 0.6875], ["O", 0.7693, 0.9943, 0.7453], ["Ta", 0.343, 0.6546, 0.678], ["O", 0.8148, 0.0157, 0.8051], ["O", 0.1596, 0.5109, 0.685], ["O", 0.2253, 0.7645, 0.8052], ["Ta", 0.5871, 0.9214, 0.8695], ["Ta", 0.983, 0.6658, 0.6597], ["O", 0.2124, 0.6093, 0.8562], ["O", 0.7216, 0.4782, 0.7358], ["O", 0.1849, 0.3423, 0.961], ["O", 0.8369, 0.527, 0.6859], ["N", 0.2898, 0.3464, 0.8024], ["O", 0.7095, 0.8684, 0.6363], ["O", 0.668, 0.5307, 0.8952], ["O", 0.4025, 0.3863, 0.6331], ["O", 0.4806, 0.872, 0.8298], ["O", 0.2625, 0.2611, 0.6861], ["Ca", 0.8357, 0.5254, 0.9232], ["O", 0.9492, 0.9018, 0.8478], ["O", 0.3105, 0.1102, 0.6358], ["N", 0.0849, 0.0151, 0.7319], ["O", 0.9459, 0.1102, 0.6928], ["O", 0.4975, 0.193, 0.8104], ["O", 0.6607, 0.8088, 0.854], ["Ta", 0.1076, 0.442, 0.8776], ["N", 0.2605, 0.5628, 0.7661], ["O", 0.4042, 0.8392, 0.8834], ["O", 0.6651, 0.3239, 0.638], ["Ta", 0.7916, 0.1382, 0.7734], ["N", 0.8485, 0.7732, 0.7353], ["Ca", 0.4734, 0.3251, 0.7791], ["Ta", 0.6676, 0.1814, 0.6585], ["O", 0.398, 0.5116, 0.8561], ["N", 0.5033, 0.0205, 0.64], ["O", 0.5889, 0.1422, 0.6938], ["O", 0.9379, 0.6061, 0.9695], ["Ta", 0.3316, 0.502, 0.9416], ["O", 0.9726, 0.9811, 0.9602], ["Ta", 0.1431, 0.6519, 0.7726], ["Ta", 0.8415, 0.4151, 0.7197], ["Ta", 0.0503, 0.8189, 0.732], ["O", 0.1179, 0.7983, 0.8588], ["O", 0.6749, 0.9533, 0.9057], ["Ta", 0.2719, 0.7932, 0.8455], ["O", 0.4692, 0.6329, 0.9121], ["O", 0.3749, 0.6588, 0.639], ["O", 0.1794, 0.4975, 0.9141], ["Ca", 0.8544, 0.4255, 0.8288], ["O", 0.9543, 0.7403, 0.9074], ["N", 0.0525, 0.7793, 0.6936], ["N", 0.1706, 0.8115, 0.6398], ["O", 0.48, 0.5152, 0.9636], ["Ta", 0.3533, 0.121, 0.873], ["N", 0.9937, 0.5036, 0.6387], ["O", 0.3972, 0.152, 0.7453], ["N", 0.1355, 0.3316, 0.6366], ["O", 0.7874, 0.8559, 0.6877], ["O", 0.3255, 0.6529, 0.9619], ["Ta", 0.4878, 0.1715, 0.9425], ["O", 0.6596, 0.1007, 0.8545], ["Ta", 0.8829, 0.9589, 0.7216], ["O", 0.8567, 0.6904, 0.6383], ["O", 0.2175, 0.1276, 0.8463], ["Ta", 0.0147, 0.3709, 0.6594], ["Ca", 0.1517, 0.162, 0.9295], ["O", 0.5674, 0.5715, 0.7609], ["Ta", 0.4918, 0.4979, 0.8899], ["N", 0.4832, 0.0163, 0.9584], ["Ca", 0.4676, 0.831, 0.9319], ["Ta", 0.3254, 0.9563, 0.6608], ["Ta", 0.8192, 0.9859, 0.9381], ["Ta", 0.2642, 0.318, 0.8437], ["O", 0.9745, 0.6892, 0.769], ["O", 0.0106, 0.5303, 0.7348], ["O", 0.4333, 0.3193, 0.8657], ["Ta", 0.3979, 0.5351, 0.7428], ["O", 0.7708, 0.736, 0.7994], ["O", 0.382, 0.0079, 0.847], ["N", 0.214, 0.0231, 0.9006], ["O", 0.363, 0.8309, 0.6869], ["O", 0.6677, 0.8429, 0.9597], ["O", 0.5039, 0.1719, 0.9024], ["Ca", 0.6968, 0.6255, 0.698], ["Ta", 0.0293, 0.8933, 0.8858], ["O", 0.0289, 0.4919, 0.7956], ["O", 0.947, 0.9932, 0.905], ["Ta", 0.7681, 0.6145, 0.769], ["O", 0.759, 0.2193, 0.8068], ["N", 0.3105, 0.3436, 0.7396], ["Ta", 0.8643, 0.0062, 0.657], ["N", 0.8345, 0.167, 0.6416], ["O", 0.1384, 0.2852, 0.8781], ["O", 0.2202, 0.8159, 0.7461], ["O", 0.6461, 0.3269, 0.9595], ["O", 0.7266, 0.4744, 0.7945], ["Ca", 0.457, 0.997, 0.7312], ["O", 0.3614, 0.3668, 0.9166], ["Ta", 0.7999, 0.8694, 0.8259], ["O", 0.3307, 0.1668, 0.9607], ["O", 0.7785, 0.2561, 0.7455], ["N", 0.4523, 0.618, 0.7047], ["Ta", 0.1467, 0.387, 0.7919]]}, "definitions": "The barrier for holes is the channel's valence edge less the insulator's, and that for electrons is the insulator's conduction edge less the channel's. By our own rule, the glass's valence edge passes over one filled level for every 20 anions, which in oxides usually puts it 0.2 to 0.7 eV under the highest, and with nitrogen can put it further. Its conduction edge passes over up to as many empty levels that are spread over fewer than ten atoms.", "run_times": ["r²SCAN and HSE06 on the channel's crystal (4 atoms): 11 s on 16 vCPUs (Intel Xeon).", "melt, quench and vibrations of the glass with PET-MAD, 6 runs (105 atoms): 1,223 to 2,577 s each on 4 vCPUs (AMD EPYC, Intel Xeon).", "r²SCAN relaxation of the glass in the DFT code, 6 runs (105 atoms): 438 to 1,226 s each on 16 vCPUs (Intel Xeon).", "levels of the glass in the DFT code, once with HSE06 and twice with dielectric-dependent PBE0, 6 runs (105 atoms): 366 to 1,167 s each on 16 vCPUs (Intel Xeon).", "melt and quench of the insulator on the channel with PET-MAD, 10 runs (281 atoms): 784 to 1,726 s each on 16 vCPUs (AMD EPYC, Intel Xeon).", "r²SCAN relaxation of the stack in the DFT code, 10 runs (371 atoms): 532 to 1,180 s each on 16 vCPUs (Intel Xeon)."]}